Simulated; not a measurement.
{"property": "core-level binding energies and their shifts (XPS)", "surface": "α-cristobalite SiO₂(101) with 4.9 single silanols per nm²", "species": "What this step leaves on the surface.", "step": "Ligand's removal by a hydrogen atom, on α-cristobalite SiO₂(101) with 4.9 single silanols per nm²: first SiH₂(NEt₂)₂ binds at O–H and loses NEt₂ as HNEt₂; and in this step an H atom takes the grafted group's NEt₂, as HNEt₂", "equation": "O–SiH₂(NEt₂)* + H → O–SiH₂* + HNEt₂", "notation": "A star marks what is bound to the surface. The atoms before a grafted atom count the surface's hydrogens that its ligands have taken, and it may be bonded to more. NEt₂ is diethylamido.", "molecules": ["SiH₂(NEt₂)₂, bis(diethylamino)silane (BDEAS)", "H, hydrogen atom", "HNEt₂, diethylamine"], "structure_from": "r²SCAN+rVV10 in our DFT code relaxed it, after a search with a learned potential. In that functional the step's energy is +0.29 eV, where a negative one is downhill. That doesn't show that the step occurs, and the product may have lower forms.", "series": ["Core levels after a step on several surfaces: first SiH₂(NEt₂)₂ binds at X–H and loses NEt₂ as HNEt₂; and in this step an H atom takes the grafted group's NEt₂, as HNEt₂, changing the surface", "Core levels after a step on α-cristobalite SiO₂(101) with 4.9 single silanols per nm²: first SiH₂L₂ binds at O–H and loses L as HL; and in this step an H atom takes the grafted group's L, as HL, changing the ligand L"], "slab": "The slab was cut from the bulk crystal, with two sheets of tetrahedra. Its lowest layers are held at the bulk's places, and their cut bonds are capped with H. Its top was annealed with the learned potential PET-MAD-S 1.6, and r²SCAN+rVV10 then chose among several forms. Here its cell has 64 O, 33 Si and 17 H in all, on 1.63 nm², which makes 0.61 of the added species per nm².", "definition": "A binding energy is the energy that takes one electron out of that atom's core shell, with the other electrons relaxed and the nuclei held, as in the main line of an X-ray photoelectron spectrum (XPS). It counts from the clean face's vacuum level, with the substrate's own lines held where they are on the clean face, as spectra are aligned in practice. A measured spectrum counts from the sample's Fermi level, and so lies several eV lower, so it's the distances between the lines here, the substrate's included, that compare with one. A shift is this line less the other, so that a positive one is a higher binding energy. Its initial-state part is the change in the depth of the shell's Kohn–Sham level without a hole, and its final-state part is the rest, which is negative where the hole is better screened. Satellites, multiplets and vibrations are left out.", "method": "Plane-wave PAW DFT in VASP 6.6.1, in r²SCAN, HSE06 and PBEsol, all on that one structure, with a cutoff of 450 eV, real-space projectors, Gaussian smearing of 0.05 eV, the Γ point, and the Coulomb kernel cut off across the vacuum. The PAW files are O, Si_GW and H. Each energy is the difference of two self-consistent total energies, with and without the hole (ΔSCF). The hole is spherical and has no spin, and the rest of the core is frozen. The runs are spin-polarised, with the total moment held at 1 μB. The electron leaves the slab. Our own classical correction turns the thin slab, with a hole in every cell, into a thick solid with one hole. It treats the hole as a charge in a layered dielectric (after Komsa and Pasquarello, Phys. Rev. Lett. 110, 095505, 2013), whose permittivity is the slab's own answer to a field in r²SCAN. With a hole the bands' fillings are held, with few or no empty bands, so VASP's warnings of too few bands and of their order are expected. The energy is minimised until a step gains under 3 meV, or for at most 21 steps (twice, if those still gain over 30), in PBEsol from the ground state's orbitals, and then in each other functional from the last one's. That aims at the state which grows out of the ground state, though where the hole pulls an empty level down, electrons can drift into it. Charges are Bader's, from critic2, and count the hole's own. They're only a rough guide to a shift, since a hole makes its atom's basin swell, and the border between two atoms of one element moves easily. So a species' gain of Bader electrons overstates what the hole draws from the slab, most of all where its atom is bonded to the surface. A bond here is a distance within about 0.4 Å of the sum of two covalent radii. For H that is 0.3 Å, so a line's fragment may be named without an H that bridges to the surface.", "scale": "The calculation gives only differences, so each functional is made to match one measured line of each element, which no shift depends on: Si 2p3/2 at 107.1 eV in SiH4 gas (our estimate from the 107.3 eV that Ozaki et al., 2016 give for Si 2p, which we take for the doublet's centre); O 1s at 539.9 eV in H2O gas (as given by Ozaki et al., 2016).", "known_errors": "Our lab check was on OH, water and small molecules on oxides, half of them on TiO₂. r²SCAN missed 14 measured shifts between two lines of one element in one sample by 0.30 eV on average, or 11% of their mean size (HSE06 by 0.31 eV and PBEsol by 0.29 eV), and by 1.1 at most, and had the right sign in 14 of the 14 of 0.2 eV or more. It missed 4 distances between lines of unlike elements by 0.34 eV on average, or 0.16% (HSE06 by 0.26 eV and PBEsol by 0.53 eV), and by 0.5 at most. That met our own marks. It had no case like this one, with such a species on this sort of substrate, so these values' errors may be larger. On the molecules by which we chose the PAW files, r²SCAN's shifts differed on average from those of all-electron PySCF, whose whole core relaxes, by 0.18 eV for Si (7%; 6 molecules; 0.11 eV in the final-state part alone) and 0.03 eV for O (2%; 8 molecules; 0.05 eV in the final-state part alone). In tests on a few insulators and semiconductors, a line moved by 0.03 eV on average and 0.16 at most with the holes twice as far apart, at the same coverage (21 holes, in PBEsol); by 0.03 eV on average and 0.10 at most with a thicker slab (9 holes, in PBEsol); by 0.01 eV on average and 0.08 at most with a finer k-mesh (15 holes, in PBEsol); by 0.03 eV on average and 0.13 at most with a cutoff of 600 eV and exact projectors (9 holes, in r²SCAN). Between our thin slabs of one compound, the distance of the substrate's own lines from each other varies by up to about 0.4 eV (0.7 in SrTiO₃). No shift of a surface species from a free molecule was checked against measurements, and such a one also has the error of the face's vacuum level. The lines are for this coverage, and include the field of the species in the other cells. In three PBEsol tests outside metals, a quarter of the coverage moved a line by 0.14 to 0.37 eV, or 14 to 27% of the species' change to the vacuum level. A line also depends on its structure: bonds 0.02 Å shorter moved one molecule's Hf 4f by 0.22 eV.", "substrate": {"about": "Its own lines are of a hole on one atom near the clean slab's middle, which is only 4 Å under its outermost atoms, moved by their initial-state shifts to the mean of that element's atoms there.", "binding_energy_eV": {"Si 2p3/2": {"r²SCAN": 108.64, "HSE06": 108.69, "PBEsol": 108.4}, "O 1s": {"r²SCAN": 537.97, "HSE06": 537.95, "PBEsol": 537.94}}, "electronic_permittivity_in_the_slab's_middle_in_r²SCAN": 2.2, "change_of_the_vacuum_level_from_the_clean_face's_in_r²SCAN_eV": -0.17}, "lines": [{"line": "Si 2p3/2", "atom": "Si1", "which_is": "Si in SiH2, bonded to 2 H, and to O of the surface", "atoms_like_it_with_itself": 1, "bond_lengths_ang": {"H": [1.48, 1.49], "surface O": [1.63]}, "height_over_the_clean_face's_outermost_heavy_atom_ang": 1.4, "binding_energy_eV": {"r²SCAN": 107.62, "HSE06": 107.69, "PBEsol": 107.52}, "shifts": [{"from": "the substrate's own line", "eV": {"r²SCAN": -1.03, "HSE06": -1.0, "PBEsol": -0.89}, "initial-state_part_in_r²SCAN_eV": -0.94, "final-state_part_in_r²SCAN_eV": -0.09}, {"from": "free SiH2(NEt2)2's Si bonded to 2 H and 2 N", "eV": {"r²SCAN": 1.5, "HSE06": 1.53, "PBEsol": 1.46}, "initial-state_part_in_r²SCAN_eV": 1.73, "final-state_part_in_r²SCAN_eV": -0.23}], "in_r²SCAN": {"bader_charge_without_and_with_the_hole_e": [2.13, 1.84], "species'_gain_of_bader_electrons_with_the_hole": 0.38, "moment_without_and_with_the_hole_muB": [0.27, 0.34], "correction_for_the_hole's_images_already_included_eV": 2.18}}, {"line": "O 1s", "atom": "O2", "which_is": "surface O bonded to Si, and to Si of the species", "atoms_like_it_with_itself": 1, "bond_lengths_ang": {"Si": [1.61], "species Si": [1.63]}, "height_over_the_clean_face's_outermost_heavy_atom_ang": 0.1, "binding_energy_eV": {"r²SCAN": 538.07, "HSE06": 538.01, "PBEsol": 538.1}, "shifts": [{"from": "the substrate's own line", "eV": {"r²SCAN": 0.1, "HSE06": 0.06, "PBEsol": 0.16}, "initial-state_part_in_r²SCAN_eV": 0.14, "final-state_part_in_r²SCAN_eV": -0.04}], "in_r²SCAN": {"bader_charge_without_and_with_the_hole_e": [-1.63, -0.92], "correction_for_the_hole's_images_already_included_eV": 2.09}}], "agreement_of_the_functionals": {"shifts_whose_sign_they_agree_on": 2, "shifts_whose_sign_they_disagree_on": 0, "other_shifts_within_0.1_eV_of_zero_in_one_or_more": 1, "their_mean_span": "0.10 eV, or 12% of the shifts' mean size"}, "clean_face's_top_atoms'_binding_energies_in_r²SCAN_eV": ["O bonded to H and Si, 0.3 Å deep: 538.52", "Si bonded to 4 O, 1.4 Å deep: 108.74", "O bonded to 2 Si, 1.3 Å deep: 538.13", "Si bonded to 4 O, 1.8 Å deep: 108.64", "O bonded to 2 Si, 1.9 Å deep: 538.04", "Si bonded to 4 O, 2.3 Å deep: 108.73", "O bonded to 2 Si, 2.9 Å deep: 537.98", "Si bonded to 4 O, 2.9 Å deep: 108.63"], "structure": {"about": "In Å, with z along the outward normal. The atoms with lines are numbered, and the rest of the species and the slab's nearest atoms follow.", "cell_ang": [[12.857, 0.0, 0.0], [-2.052, 12.692, 0.0], [0.0, 0.0, 21.0]], "atoms": ["Si1 0.00 0.00 0.00", "O2 0.75 0.59 -1.32", "H 0.87 -1.00 0.66", "H -0.34 1.12 0.92", "Si 0.85 1.27 -2.77", "O 2.08 2.31 -2.73", "H -2.41 -0.14 -1.05", "O -0.53 2.05 -3.11", "O 1.05 0.13 -3.91", "H 1.77 -2.82 -1.33", "O 0.87 -2.95 -1.66", "O -2.92 0.32 -1.73", "O 3.22 -1.07 -3.15"]}, "run_times": ["the ground state of a slab in VASP, in PBEsol and then r²SCAN and then HSE06, with its answer to a field (114 atoms): 1,834 s on 16 vCPUs (Intel Xeon).", "a core hole of a slab in VASP, in PBEsol and then r²SCAN and then HSE06, 2 runs (114 atoms): 1,231 to 1,262 s each on 16 vCPUs (AMD EPYC, Intel Xeon)."]}